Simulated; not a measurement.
{"formula": "Sr2Rh2Ge", "space_group": "Fdd2", "property": "optical response and colour of a metal", "method": {"name": "r²SCAN", "program": "dft", "known_error": "In our tests on 21 metals, its reflectance near 633 nm missed the measured one by 4 percentage points in the median, but by 19 to 28 in copper, TiN and AuAl₂, and in an earlier test by 38 in VN."}, "notes": ["The spectrum is that of independent particles, without local fields or spin–orbit coupling. The free electrons' damping isn't calculated, but taken as 0.1 eV. The transitions between bands are smeared by 0.1 eV, and their lifetimes, which would smooth peaks and dips, are left out.", "A reflectance is a flat surface's at normal incidence, and the colour is that of its mirror reflection in daylight. They and ε are means over polarisations. The film is free-standing and has that mean ε, and the sunlight is AM1.5G. The sphere is far smaller than the wavelength, and a value for a range is a mean over photon energy.", "The lowest plasmon is taken as the first energy at which ε₁ rises through zero with an ε₂ under 2, or under 5 if that zero is sharp. The strongest peak of energy loss can lie far higher. Over 8 eV ε₁ often grazes zero, so the plasmon can be many eV wide, and another zero could have counted. Its energy hasn't been tested against measurement."], "values": {"unscreened_plasma_energy_of_free_electrons_eV": 2.55, "least_unscreened_plasma_energy_over_polarisations_eV": 1.75, "polarisation_of_plasmon_and_onset": "along b", "lowest_plasmon_eV": 10.99, "interband_onset_eV": null, "reflectance_percent": {"450 nm": 44, "550 nm": 45, "633 nm": 49, "650 nm": 50}, "permittivity_at_633_nm": {"ε1": 0.73, "ε2": 14}, "interband_ε2": {"0.5 eV": 44, "0.75 eV": 36, "1 eV": 23, "1.25 eV": 16, "1.5 eV": 16, "2 eV": 14, "3 eV": 10, "5 eV": 5.4}, "colour_CIELAB": {"L*": 73, "a*": 1, "b*": 1, "C*": 2}, "sunlight_absorbed_by_an_opaque_piece_percent": 50, "daylight_through_a_10_nm_film_percent": 34, "width_of_hyperbolic_range_eV": 0.0, "absorption_of_a_small_sphere_in_water_um2_per_um3": {"400 to 700 nm": 19, "700 to 1350 nm": 6.5}, "mean_interband_ε2_from_800_to_2500_nm": 26}, "structure": {"cell": {"a": 10.41, "b": 15.026, "c": 5.941}, "sites": [["Sr", "16b", 0.0791, 0.2013, 0], ["Rh", "16b", 0.0942, 0.1299, 0.4917], ["Ge", "8a", 0, 0, 0.2963]], "relaxed_in": "r²SCAN", "starting_structure": "a guess, made by putting other elements into another crystal's structure, and relaxing or resizing it with learned potentials"}, "ground_state": {"method": "r²SCAN", "program": "dft", "energy_above_hull_meV_per_atom": 0, "magnetic_order": "none"}, "notes_on_the_results": {"notes": ["The free electrons' plasma energy is 2.55 eV (2.3 along a, 3.4 along b and 1.7 along c). The plasmon is given for light polarised along b, where the crystal conducts best. That polarisation's ε₁ first rises through zero at 4.30 eV, but with an ε₂ of 4.9 that is too damped to count as a plasmon. With such a loss a zero counts only if its width is under a fifth of its energy, and this one's width is 3.13 eV. The lowest zero that is sharp, or has little loss, is the plasmon at 10.99 eV.", "For light polarised along b, the ε₂ of the transitions between bands is already over 1 at 0.3 eV, the lowest energy that is looked at, so no onset is given. A clear window, in which it stays under 1 just above the plasmon, is looked for only where the plasmon lies under 5 eV.", "At 633 nm, by axis, ε is 2.3 + 16i along a, −4.9 + 13i along b and 4.8 + 14i along c. Depending on the polarisation, it reflects 48% along a, 56% along b and 43% along c, a contrast of 13 points.", "The absorption of a small sphere of it in water has no strong, clear peak between 0.5 and 5 eV, but rises to 79 μm² per μm³ by 5 eV. The sphere's plasmon needs ε₁ near −3.5 and a small ε₂.", "From 0.39 eV to 3.80 eV, ε₁ is negative for one polarisation and positive for another, and that is the widest of several such stretches. But to count as hyperbolic it has to be larger in size than ε₂ in both, and no such range is 0.05 eV wide. Within that stretch it comes nearest at 1.76 eV, where ε is 8.1 + 17i along a, −8.1 + 16i along b and 8.6 + 13i along c."]}, "run_times": {"this_property": ["r²SCAN single point with independent-particle optics (10 atoms, 240 k-points, 120-point k-mesh for the optics, 176 bands, k·p interpolation between the k-points): 2.2 min on 4 vCPUs (AMD EPYC)."]}}